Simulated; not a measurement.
{"formula": "Ni3Si2O5(OH)4", "space_group": "P31m", "property": "effective masses", "method": {"name": "r²SCAN+U+rVV10 without spin–orbit coupling or phonons, as the bare bands' conductivity masses, averaged over each edge's carriers at 300 K", "program": "The DFT code and BoltzTraP2 26.3.1", "known_error": "We have no test on magnets, whose masses depend strongly on the functional and the U."}, "notes": ["A carrier's mass is the harmonic mean over directions.", "The distance to the next band is the least at one k-point, among the states within 0.1 eV of the edge.", "A density-of-states mass is that of one band with both spins which would hold as many carriers.", "The moments are held in their order, which a real crystal may have lost at 300 K. Another order, even of nearly the same energy, can halve or double a heavy mass.", "Values are capped at 50 mₑ. A heavier mass is only rough, and the interpolation's noise can make it far too light.", "These masses can depend strongly on the U, and with the same U two codes differed by a quarter in one of our tests. Real carriers in such a crystal may hop as small polarons, which are left out.", "The remaining notes are on the crystal's structure and ground state.", "In our tests on oxides of divalent Mn or Ni, the gap in r²SCAN with a U was mostly too narrow, by up to 1.8 eV.", "r²SCAN+U+rVV10 can choose the wrong magnetic order, or give one to a crystal that really has none."], "caution": "The crystal's structure or ground state is in some doubt; see the notes after the results.", "values": {"electron_mass_mₑ": 0.48, "electron_masses_by_direction_mₑ": {"in the ab plane": 0.46, "along c": 0.51}, "electron_density_of_states_mass_mₑ": 0.3, "effective_density_of_conduction_states_at_300_K_per_cm3": 4.2e+18, "conduction_bottom_at": "Γ", "distance_to_the_next_conduction_band_of_its_spin_eV": 0.9, "distance_to_the_conduction_bottom_of_the_other_spin_eV": 0.09, "hole_mass_mₑ": 2.9, "hole_masses_by_direction_mₑ": {"in the ab plane": 1.9, "along c": "over 50"}, "hole_density_of_states_mass_mₑ": 4.8, "effective_density_of_valence_states_at_300_K_per_cm3": 2.7e+20, "valence_top_at": "Γ", "distance_to_the_next_valence_band_of_its_spin_eV": 0.0, "distance_to_the_valence_top_of_the_other_spin_eV": 0.93}, "structure": {"cell": {"a": 5.285, "c": 7.191}, "sites": [["Ni", "3c", 0.3324, 0, 0], ["H", "1a", 0, 0, 0.2855], ["H", "3c", 0.6553, 0, 0.7303], ["Si", "2b", "1/3", "2/3", 0.3819], ["O", "1a", 0, 0, 0.1518], ["O", "2b", "1/3", "2/3", 0.1602], ["O", "3c", 0.5135, 0, 0.4662], ["O", "3c", 0.6657, 0, 0.864]], "relaxed_in": "r²SCAN+U+rVV10 (U = 2.4 eV on Ni)", "starting_structure": "a calculated one from the Materials Project"}, "ground_state": {"method": "r²SCAN+U+rVV10", "program": "dft", "energy_above_hull_meV_per_atom": 0, "magnetic_order": "ferromagnetic", "kind_of_order_is_decided_in_this_method": false}, "notes_on_the_results": {"notes": ["Holes, whose edge lies at Γ: 1.94 mₑ in the ab plane and 1500 along c, with a harmonic mean of 2.91. Their density-of-states mass, that of one band with both spins which would hold as many carriers as all their valleys do, is 4.85 mₑ. Two bands of one spin meet at the edge, to within 5 meV. The other spin's edge lies about 0.93 eV lower.", "The remaining notes are on the crystal's structure and ground state.", "The magnetic order is undecided, since the lowest states are too close to rank with confidence."]}, "run_times": {"this_property": ["r²SCAN+U+rVV10 single point with band energies, 6 runs (18 atoms, 294 k-points, spin-polarised): from 15 s (bands at 1 k-point) to 62 s (bands at 320 k-points) on 16 vCPUs (Intel Xeon), summing to 4.0 min.", "BoltzTraP2, band interpolation and Boltzmann transport (18 atoms, 5 bands, 331 irreducible k-points): 8 s on 4 vCPUs (AMD EPYC).", "Together these used 64 vCPU-minutes."]}}